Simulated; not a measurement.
{"formula": "CuInTe2", "space_group": "I-42d", "property": "phonon-limited carrier mobility", "of": {"carriers": "electrons"}, "method": {"name": "An attempt at the Boltzmann equation with all phonons and electron–phonon matrix elements in PBEsol at the structure given", "program": "ABINIT 10.8.3"}, "notes": ["The remaining notes are on the crystal's structure and ground state.", "The ground state's two gaps alone don't show whether spin–orbit coupling has inverted the bands.", "r²SCAN+rVV10 puts Cu's and Ag's filled d levels too high, so such a compound's gap is typically 0.6 to 1.1 eV too narrow, and can close.", "With spin–orbit coupling a gap in r²SCAN+rVV10 is usually too narrow, unless the bands are inverted, so it needn't be nearer the real one than the gap without."], "caution": "Some of these results are doubtful; see the notes after them.", "structure": {"cell": {"a": 6.199, "c": 12.415}, "sites": [["Cu", "4a", 0, 0, 0], ["In", "4b", 0, 0, 0.5], ["Te", "8d", 0.2156, 0.25, 0.125]], "relaxed_in": "r²SCAN+rVV10", "starting_structure": "a measured one from the Crystallography Open Database"}, "values": {"drift_mobility_300K_cm2_per_V_s": null}, "ground_state": {"method": "r²SCAN+rVV10", "program": "our DFT code", "energy_above_hull_meV_per_atom": 0, "magnetic_order": "none"}, "notes_on_the_results": {"notes": ["No value is given, since we calculate the scattering in PBEsol, in which this crystal's valence and conduction bands overlap or lie under 0.1 eV apart, or else meet once spin–orbit coupling is added."], "on_the_method": {"known_error": "It leaves out defects, dopants, polarons and two-phonon scattering, and our tests, in which ten mobilities came out 0.7 to 3.2 times those measured, had no run that failed a check, as this one did."}}, "run_times": {"this_property": ["ABINIT, PBEsol search for band valleys with its ground state (8 atoms): 13 min on 32 vCPUs (AMD EPYC)."]}}